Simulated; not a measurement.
{"formula": "Ti3O5(OH)2", "space_group": "C2/m", "property": "band gap", "method": {"name": "HSE06, without phonons or spin–orbit coupling, but for the values that name the coupling", "program": "dft"}, "notes": ["HSE06's band edges were sought on its k-mesh, at points where the ground state's bands lie at or near their edges, and where its own levels pointed to a narrower gap. So a place that symmetry doesn't fix is usually taken from those bands, and is only rough.", "Coordinates of k are in the reciprocal axes of the conventional cell."], "values": {"band_gap_eV": 4.78, "gap_type": "indirect", "valence_top_at": "near k = (0.22, 0.13, 0.2)", "conduction_bottom_at": "zone-boundary point k = (1, 0, 0)", "least_direct_gap_eV": 4.83, "least_direct_gap_at": "near k = (0.3, 0, 0.2)", "band_gap_with_spin_orbit_eV": 4.78}, "measured": ["Measured on H2Ti3O7 (layered trititanate, C2/m): band gap 3.65 eV (nanostructure, UV-vis diffuse reflectance)."], "structure": {"cell": {"a": 15.793, "b": 3.724, "c": 9.412, "beta": 98.29}, "sites": [["Ti", "4i", 0.1229, 0, 0.349], ["Ti", "4i", 0.1736, 0, 0.0172], ["Ti", "4i", 0.2286, 0, 0.7162], ["O", "4i", 0.0131, 0, 0.3581], ["O", "4i", 0.0779, 0, 0.1165], ["O", "4i", 0.133, 0, 0.8322], ["O", "4i", 0.1695, 0, 0.545], ["O", "4i", 0.2393, 0, 0.244], ["O", "4i", 0.2936, 0, 0.9545], ["O", "4i", 0.3467, 0, 0.6699], ["H", "4i", 0.0163, 0, 0.104], ["H", "4i", 0.044, 0, 0.6983]], "relaxed_in": "r²SCAN+rVV10", "starting_structure": "a calculated one from the Materials Project"}, "ground_state": {"method": "r²SCAN+rVV10", "program": "dft", "energy_above_hull_meV_per_atom": 89, "band_gap_eV": 3.54, "magnetic_order": "none"}, "notes_on_the_results": {"notes": ["Spin–orbit coupling doesn't change the gap in r²SCAN on this structure, and so is taken not to change HSE06's.", "The remaining notes are on the crystal's structure and ground state.", "Another structure of this formula, one from the Materials Project in space group Cm, lies 38 meV per atom below the crystal."], "on_the_method": {"known_error": "In our tests on 35 oxides of early transition metals to which it gave over 4 eV, HSE06's gap was always wider than the measured one, mostly an edge of absorption, by 1.0 eV on average."}}, "run_times": {"this_property": ["HSE06 single point with band energies (24 atoms, 25 k-points, bands at 11 k-points): 34 s on 16 vCPUs (AMD EPYC).", "r²SCAN single point (24 atoms, 36 k-points): 11 s on 4 vCPUs (AMD EPYC).", "r²SCAN single point (24 atoms, 144 k-points): 12 s on 16 vCPUs (AMD EPYC).", "r²SCAN single point with band energies, 2 runs (24 atoms, 36 k-points): 9 s (bands at 46 k-points) and 11 s (bands at 89 k-points) on 16 vCPUs (AMD EPYC).", "r²SCAN single point with band energies (24 atoms, 36 k-points, bands at 15 k-points): 11 s on 4 vCPUs (AMD EPYC).", "r²SCAN+SOC single point with band energies (24 atoms, 36 k-points, with a search for the band edges over many further k-points): 16 s on 16 vCPUs (AMD EPYC).", "Together these used 23 vCPU-minutes.", "Of these, the runs added for a study of the band edges with spin–orbit coupling (methods run: r²SCAN, r²SCAN+SOC) used 14 vCPU-minutes.", "A calculation may also rest on runs that weren't added for it."]}}